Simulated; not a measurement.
{"formula": "Rb2Pb2S3", "space_group": "C2/c", "property": "electric field gradients and quadrupole couplings", "method": {"name": "r²SCAN+rVV10", "program": "dft", "known_error": "In our tests on 74 crystals, 83 quadrupole couplings of various elements lay typically 10% from the measured ones, and within 25% four times in five, though small ones can be far off."}, "notes": ["The gradients are for atoms at rest. Vzz is the tensor's principal value of largest size. A coupling is the size of eQVzz/h, for the isotope's tabulated quadrupole moment Q (Stone, IAEA, INDC(NDS)-0833, 2021). A site's number counts its element's sites in the structure's order.", "Spin–orbit coupling is left out, which can move the gradients at and beside Pb. In our tests it moved some heavy elements' by next to nothing, and Bi's in Bi₂Se₃ by over half.", "We haven't compared a gradient at Pb with measurement, so the known error doesn't cover it."], "caution": "Some of these results are doubtful; see the notes after them.", "values": {"sites": {"Rb": {"Vzz_1e21_V_per_m2": -4.57, "asymmetry": 0.65, "Vzz_axis": "at 22° to its shortest bond (to S)", "isotope": "87Rb", "quadrupole_coupling_size_MHz": 14.7, "highest_NQR_line_MHz": 7.86}, "Pb": {"Vzz_1e21_V_per_m2": -26.7, "asymmetry": 0.96}, "S1": {"Vzz_1e21_V_per_m2": -5.57, "asymmetry": 0.82, "isotope": "33S", "quadrupole_coupling_size_MHz": 9.35, "highest_NQR_line_MHz": 5.17}, "S2": {"Vzz_1e21_V_per_m2": 7.87, "asymmetry": 0.92, "isotope": "33S", "quadrupole_coupling_size_MHz": 13.2, "highest_NQR_line_MHz": 7.47}}}, "structure": {"cell": {"a": 11.861, "b": 10.932, "c": 7.557, "beta": 114.23}, "sites": [["Rb", "8f", 0.0874, 0.1856, 0.0363], ["Pb", "8f", 0.1618, 0.4204, 0.4801], ["S", "4e", 0, 0.5808, 0.25], ["S", "8f", 0.2041, 0.0767, 0.7515]], "relaxed_in": "r²SCAN+rVV10", "starting_structure": "a calculated one from the Open Quantum Materials Database"}, "ground_state": {"method": "r²SCAN+rVV10", "program": "dft", "energy_above_hull_meV_per_atom": 0, "magnetic_order": "none"}, "notes_on_the_results": {"notes": ["Where the asymmetry is near 1, Vzz's sign and axis say little.", "The remaining notes are on the crystal's structure and ground state.", "Spin–orbit coupling narrows the gap in r²SCAN+rVV10 little, if at all. In our tests on such compounds of Pb, Bi or Po, that gap was typically 20 to 30% narrower than HSE06's, which may itself be too wide."]}, "run_times": {"this_property": ["r²SCAN+rVV10 single point with electric field gradients (14 atoms, 100 k-points): 22 s on 16 vCPUs (Intel Xeon)."]}}